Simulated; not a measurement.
{"formula": "Ca2Rh3AuSn4", "space_group": "P-4m2", "property": "optical response and colour of a metal", "method": {"name": "r²SCAN", "program": "dft", "known_error": "In our tests on 21 metals, its reflectance near 633 nm missed the measured one by 4 percentage points in the median, but by 19 to 28 in copper, TiN and AuAl₂, and in an earlier test by 38 in VN."}, "notes": ["The spectrum is that of independent particles, without local fields or spin–orbit coupling. The free electrons' damping isn't calculated, but taken as 0.1 eV. The transitions between bands are smeared by 0.1 eV, and their lifetimes, which would smooth peaks and dips, are left out.", "A reflectance is a flat surface's at normal incidence, and the colour is that of its mirror reflection in daylight. They and ε are means over polarisations. The film is free-standing and has that mean ε, and the sunlight is AM1.5G. The sphere is far smaller than the wavelength, and a value for a range is a mean over photon energy.", "The lowest plasmon is taken as the first energy at which ε₁ rises through zero with an ε₂ under 2, or under 5 if that zero is sharp. The strongest peak of energy loss can lie far higher. Over 8 eV ε₁ often grazes zero, so the plasmon can be many eV wide, and another zero could have counted. Its energy hasn't been tested against measurement."], "values": {"unscreened_plasma_energy_of_free_electrons_eV": 4.39, "least_unscreened_plasma_energy_over_polarisations_eV": 3.36, "polarisation_of_plasmon_and_onset": "across c", "lowest_plasmon_eV": 11.98, "interband_onset_eV": null, "reflectance_percent": {"450 nm": 45, "550 nm": 55, "633 nm": 58, "650 nm": 60}, "permittivity_at_633_nm": {"ε1": -5.9, "ε2": 9.8}, "interband_ε2": {"0.5 eV": 88, "0.75 eV": 52, "1 eV": 31, "1.25 eV": 20, "1.5 eV": 13, "2 eV": 9.7, "3 eV": 6.6, "5 eV": 6.1}, "plasmonic_quality_−ε1/ε2_at_633_nm": 0.6, "colour_CIELAB": {"L*": 78, "a*": 1, "b*": 10, "C*": 10}, "sunlight_absorbed_by_an_opaque_piece_percent": 35, "daylight_through_a_10_nm_film_percent": 42, "width_of_hyperbolic_range_eV": 0.0, "absorption_of_a_small_sphere_in_water_um2_per_um3": {"400 to 700 nm": 31, "700 to 1350 nm": 5.4}, "mean_interband_ε2_from_800_to_2500_nm": 36}, "structure": {"cell": {"a": 4.526, "c": 10.742}, "sites": [["Ca", "2g", 0, 0.5, 0.248], ["Rh", "1a", 0, 0, 0], ["Rh", "2g", 0, 0.5, 0.6272], ["Au", "1b", 0.5, 0.5, 0], ["Sn", "1c", 0.5, 0.5, 0.5], ["Sn", "1d", 0, 0, 0.5], ["Sn", "2g", 0, 0.5, 0.8661]], "relaxed_in": "r²SCAN", "starting_structure": "a calculated one from the Alexandria database"}, "ground_state": {"method": "r²SCAN", "program": "dft", "energy_above_hull_meV_per_atom": 90, "magnetic_order": "none"}, "notes_on_the_results": {"notes": ["The free electrons' plasma energy is 4.39 eV (4.8 across c and 3.4 along c). The plasmon is given for light polarised across c, where the crystal conducts best. That polarisation's ε₁ first rises through zero at 3.38 eV, but with an ε₂ of 5.6 that is too damped to count as a plasmon. The lowest zero that is sharp, or has little loss, is the plasmon at 11.98 eV.", "For light polarised across c, the ε₂ of the transitions between bands is already over 1 at 0.3 eV, the lowest energy that is looked at, so no onset is given. A clear window, in which it stays under 1 just above the plasmon, is looked for only where the plasmon lies under 5 eV.", "At 633 nm, depending on the polarisation, it reflects 55% across c and 64% along c, a contrast of 9 points.", "The absorption of a small sphere of it in water has no strong, clear peak between 0.5 and 5 eV. The sphere's plasmon needs ε₁ near −3.5 and a small ε₂.", "From 4.66 eV to 5.05 eV, ε₁ is negative for one polarisation and positive for another, and that is the widest of several such stretches. But to count as hyperbolic it has to be larger in size than ε₂ in both, and no such range is 0.05 eV wide. Within that stretch it comes nearest at 4.92 eV, where ε is 1.4 + 6.2i across c and −0.24 + 5.8i along c."]}, "run_times": {"this_property": ["r²SCAN single point with independent-particle optics (10 atoms, 256 k-points, 128-point k-mesh for the optics, 166 bands, k·p interpolation between the k-points): 2.4 min on 4 vCPUs (Intel Xeon)."]}}